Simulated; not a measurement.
{"formula": "Mn4OF6", "space_group": "P6_3mc", "property": "a calculation that gave no result", "of": {"calculation": "magnetocrystalline anisotropy", "settings": {"functional": "r2SCAN", "self-consistent": false}}, "method": {"name": "magnetocrystalline anisotropy, for the crystal as relaxed in r²SCAN+U (U = 1.7 eV on Mn)", "program": "dft"}, "notes": ["The remaining notes are on the crystal's structure and ground state.", "In our tests on five chlorides and bromides, the gap in r²SCAN with a U was up to 1.5 eV too narrow. We have tested no fluoride, whose gap may be several eV too narrow.", "r²SCAN+U can choose the wrong magnetic order, or give one to a crystal that really has none."], "caution": "The crystal's structure or ground state is in some doubt; see the notes after the results.", "structure": {"cell": {"a": 7.32, "c": 5.52}, "sites": [["Mn", "2b", "1/3", "2/3", 0], ["Mn", "6c", 0.1842, 0.8158, 0.4785], ["O", "2b", "1/3", "2/3", 0.3526], ["F", "6c", 0.1295, 0.8705, 0.0861], ["F", "6c", 0.4591, 0.5409, 0.7552]], "relaxed_in": "r²SCAN+U (U = 1.7 eV on Mn)", "starting_structure": "a calculated one from the Alexandria database"}, "ground_state": {"method": "r²SCAN+U", "program": "dft", "energy_above_hull_meV_per_atom": 53, "magnetic_order": "antiferromagnetic"}, "notes_on_the_results": {"notes": ["The anisotropy is not settled, since the spins' response to spin–orbit coupling comes out unstable. An unstable response may be the method's fault, or the calculated collinear order may be no minimum.", "The remaining notes are on the crystal's structure and ground state.", "Another structure of this formula, one from the Materials Project in space group P4_2/nmc, lies 49 meV per atom below the crystal.", "In its magnetic order, a distortion strains the crystal by up to 0.3% and shifts atoms by up to 0.01 Å, which is averaged out in the structure that is given."]}, "run_times": {"this_calculation": ["r²SCAN single point with force-theorem magnetic anisotropy, stopped by an error, 3 runs (22 atoms, 36 k-points, spin-polarised): 76 to 90 s each on 16 vCPUs, summing to 4.2 min."]}}